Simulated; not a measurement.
{"formula": "Sn3SbTe2", "space_group": "Immm", "property": "Bader charges", "method": {"name": "r²SCAN+rVV10, with Bader's analysis of the density", "program": "our DFT code", "known_error": "In our tests on over 100 crystals, our DFT code's and VASP's mean charges of an element differed by 0.01 e in the median, and by about 0.3 e at most, in perchlorates, where our DFT code's match a calculation with all the electrons."}, "notes": ["A Bader charge is not an oxidation state: in a salt it's usually smaller, and in an alloy it also counts how the atoms share the space.", "Our own script averages the atoms' charges, and gives any maximum of the density on a bond between two like atoms of a non-metal or metalloid to those atoms.", "Electrons between the atoms, as in an electride, count as an atom's unless the density has a maximum there.", "The values leave out spin–orbit coupling."], "values": {"mean_charges_e": {"Sn": 0.58, "Sb": -0.47, "Te": -0.63}, "mean_basin_volumes_Å3": {"Sn": 25.5, "Sb": 33.1, "Te": 36.0}}, "structure": {"cell": {"a": 4.409, "b": 6.19, "c": 13.308}, "sites": [["Sn", "2a", 0, 0, 0], ["Sn", "4i", 0, 0, 0.3424], ["Sb", "2d", 0.5, 0, 0.5], ["Te", "4j", 0.5, 0, 0.1672]], "relaxed_in": "r²SCAN+rVV10", "starting_structure": "a calculated one from the Alexandria database"}, "ground_state": {"method": "r²SCAN+rVV10", "program": "our DFT code", "energy_above_hull_meV_per_atom": 23, "magnetic_order": "none"}, "run_times": {"this_property": ["Our DFT code, r²SCAN+rVV10 single point with Bader charges (6 atoms, 480 k-points): 21 s on 4 vCPUs (AMD EPYC)."]}}